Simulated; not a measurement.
{"formula": "C11H4O3S2", "space_group": "P2_1", "property": "band gap under pressure", "method": {"name": "r²SCAN+rVV10, from cells of slightly less and more volume with the shape and atoms relaxed, at 0 K", "program": "dft", "known_error": "In our tests of r²SCAN on nine mostly stiff crystals without moments, the gap's dE/d ln V was on average 1.0 eV from the measured one and its dE/dP 7 meV per GPa, though a soft crystal's error per GPa can be many times that."}, "notes": ["Its molecules, chains or layers are only weakly bound to one another, so the modulus, and any slope per GPa, is rough."], "caution": "The crystal's structure or ground state is in some doubt; see the notes after the results.", "values": {"gap_slope_with_pressure_meV_per_GPa": -150, "gap_slope_with_log_volume_eV": 1.89, "least_direct_gap_slope_with_log_volume_eV": 1.89, "hydrostatic_bulk_modulus_GPa": 12.6}, "structure": {"cell": {"a": 3.671, "b": 10.404, "c": 12.287, "beta": 97.96}, "sites": [["C", "2a", 0.0162, 0, 0.1633], ["C", "2a", 0.106, 0.8667, 0.1845], ["C", "2a", 0.1637, 0.653, 0.2681], ["C", "2a", 0.2087, 0.5228, 0.3097], ["C", "2a", 0.2312, 0.778, 0.1138], ["C", "2a", 0.262, 0.6565, 0.1617], ["C", "2a", 0.3037, 0.2983, 0.3651], ["C", "2a", 0.3039, 0.1786, 0.4232], ["C", "2a", 0.3371, 0.4459, 0.2292], ["C", "2a", 0.3826, 0.526, 0.1323], ["C", "2a", 0.3935, 0.3181, 0.2603], ["H", "2a", 0.0977, 0.0386, 0.0868], ["H", "2a", 0.2924, 0.8036, 0.0328], ["H", "2a", 0.4268, 0.0968, 0.3841], ["H", "2a", 0.4964, 0.2422, 0.2125], ["O", "2a", 0.1412, 0.5667, 0.7752], ["O", "2a", 0.1765, 0.1659, 0.5099], ["O", "2a", 0.499, 0.9929, 0.9512], ["S", "2a", 0.0348, 0.7995, 0.3095], ["S", "2a", 0.1542, 0.4379, 0.4237]], "relaxed_in": "r²SCAN+rVV10", "starting_structure": "a measured one from the Crystallography Open Database"}, "ground_state": {"method": "r²SCAN+rVV10", "program": "dft", "energy_above_hull_meV_per_atom": 327, "band_gap_eV": 1.25, "magnetic_order": "none"}, "notes_on_the_results": {"notes": ["With 2% less and more volume (steps of 0.02 in ln V), and the shape and atoms relaxed, the pressure changes by +0.27 and −0.23 GPa, which is a bulk modulus of 12.6 GPa. Each 1% of volume changes a by 0.41%, b by 0.08% and c by 0.45%, and the angles too.", "The r²SCAN+rVV10 gap changes by −38 meV when squeezed and by +38 meV when stretched, so dE/d ln V is 1.89 eV and dE/dP is −150.1 meV per GPa.", "The gap stays direct, so the least direct gap has nearly the same slope.", "The remaining notes are on the crystal's structure and ground state.", "In our tests on crystals of molecules, so narrow a gap in r²SCAN+rVV10 was typically 25 to 40% narrower than HSE06's, which may itself be too narrow."]}, "run_times": {"this_property": ["r²SCAN+rVV10 relaxation in a fixed cell, 9 runs (40 atoms, 90 k-points): from 12 s (1 step) to 82 s (4 steps) on 16 vCPUs, summing to 8.6 min.", "r²SCAN+rVV10 single point with band energies, 3 runs (40 atoms, 24 k-points, bands at 37 k-points): 18 to 21 s each on 16 vCPUs (Intel Xeon), summing to 57 s.", "Together these used 2.6 vCPU-hours."]}}